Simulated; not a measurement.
{"series": "Adatoms on Cu(100) with Ta in a quarter of its top layer", "what_changes": "the adatom", "about": "These values are gathered from the members' own records, and the series may have further members that aren't given here. A pair of members is compared in the methods that have both. The methods disagree on it if two put it in opposite orders, each by more than any stated margin, and it's otherwise too close to tell if one is within that margin. Signs are counted likewise. A percentage is null where the mean size is within the margin. Agreement between methods doesn't show that they're right.", "quantities": [{"quantity": "adsorption energy, in eV", "methods_and_checks": ["Plane-wave PAW in the DFT code. Sites and paths were searched on a learned potential that was corrected to each member's first method, and were converged in every semilocal one, while any hybrid's values are single points. An adsorption energy is from the clean slab and the free atom, and is negative where the atom binds. Against 26 measured adsorption energies of metal atoms, nearly all on metals, r²SCAN+rVV10's median error is 26% (0.53 eV; always guessing the measured median gives 15%), and it binds too strongly in 21. That misses our mark of 10%."], "members": [{"member": "Co", "note": "Its own record lists a doubt, and the adatom is only metastable on the surface. A rearranged structure has an adsorption energy of -4.67 eV in r²SCAN+rVV10. In r²SCAN+rVV10, PBEsol and RPBE its slab has a lower, reconstructed top layer, from which any adsorption energy counts.", "r²SCAN+rVV10": -4.208, "PBEsol": -5.072, "RPBE": -3.816}, {"member": "Cu", "note": "Its own record lists a doubt. In r²SCAN+rVV10, PBEsol and RPBE its slab has a lower, reconstructed top layer, from which any adsorption energy counts.", "r²SCAN+rVV10": -3.9, "PBEsol": -3.841, "RPBE": -2.996}, {"member": "Mo", "note": "Its own record lists a doubt, and the adatom is only metastable on the surface. In r²SCAN+rVV10, PBEsol and RPBE its slab has a lower, reconstructed top layer, from which any adsorption energy counts.", "r²SCAN+rVV10": -4.051, "PBEsol": -5.121, "RPBE": -3.946}, {"member": "Ru", "note": "Its own record lists a doubt, and the adatom is only metastable on the surface. A rearranged structure has an adsorption energy of -6.69 eV in r²SCAN+rVV10. In r²SCAN+rVV10, PBEsol and RPBE its slab has a lower, reconstructed top layer, from which any adsorption energy counts.", "r²SCAN+rVV10": -5.926, "PBEsol": -6.849, "RPBE": -5.495}, {"member": "W", "note": "Its own record lists a doubt, and the adatom is only metastable on the surface. A rearranged structure has an adsorption energy of -7.11 eV in r²SCAN+rVV10. In r²SCAN+rVV10, PBEsol and RPBE its slab has a lower, reconstructed top layer, from which any adsorption energy counts.", "r²SCAN+rVV10": -5.48, "PBEsol": -6.325, "RPBE": -5.097}], "agreement": {"margin": 0.02, "all methods": {"on_each_member's_sign": {"agree": 5, "disagree": 0}, "on_each_pair's_order": {"agree": 9, "disagree": 1}}, "PBEsol against r²SCAN+rVV10": {"on_each_member's_sign": {"agree": 5, "disagree": 0}, "on_each_pair's_order": {"agree": 9, "disagree": 1}, "mean_difference": -0.729, "mean_absolute_difference_as_percent_of_the_mean_size": 16.0, "mean_absolute_difference_in_changes_between_members_as_percent_of_their_mean_size": 42.6}, "RPBE against r²SCAN+rVV10": {"on_each_member's_sign": {"agree": 5, "disagree": 0}, "on_each_pair's_order": {"agree": 9, "disagree": 1}, "mean_difference": 0.443, "mean_absolute_difference_as_percent_of_the_mean_size": 9.4, "mean_absolute_difference_in_changes_between_members_as_percent_of_their_mean_size": 30.0}}}]}